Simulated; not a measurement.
{"formula": "CuAlCl4", "space_group": "P-42c", "property": "spin–orbit splittings at the band edges", "method": {"name": "r²SCAN with spin–orbit coupling", "program": "dft", "known_error": "In our tests on 11 semiconductors with no atom heavier than tellurium, r²SCAN's split-off energies were typically 5% under the measured ones (in Carrier and Wei, arXiv:cond-mat/0403409), while its gaps are usually too narrow, and its spin splittings have had only one test against measurement (Sakano et al., arXiv:1205.3005)."}, "notes": ["The bands, and so the gap, were made self-consistent with spin–orbit coupling, with no atom moved.", "The remaining notes are on the crystal's structure and ground state.", "r²SCAN puts Cu's and Ag's filled d levels too high, so such a compound's gap is typically 1 to 2 eV too narrow, and can close."], "structure": {"cell": {"a": 5.432, "c": 10.016}, "sites": [["Cu", "2e", 0, 0, 0], ["Al", "2b", 0.5, 0, 0.25], ["Cl", "8n", 0.2329, 0.2711, 0.6278]], "relaxed_in": "r²SCAN", "starting_structure": "a calculated one from the Materials Project"}, "values": {"r²SCAN_gap_without_the_coupling_eV": 3.07, "r²SCAN_gap_with_the_coupling_eV": 3.03, "valence_top_at": "M", "conduction_bottom_at": "Γ", "valence_spin_splitting_meV": 0, "valence_spin_splitting_coefficient_α_eV_Å": "under 0.05", "conduction_spin_splitting_meV": 0, "conduction_spin_splitting_coefficient_α_eV_Å": "under 0.05"}, "measured": ["Measured: optical gap 4.39 eV (powder, diffuse reflectance).", "Measured: optical gap 4.3 eV (powder, diffuse reflectance edge)."], "ground_state": {"method": "r²SCAN", "program": "dft", "energy_above_hull_meV_per_atom": 0, "magnetic_order": "none"}, "notes_on_the_results": {"notes": ["Without the coupling, neither edge is a threefold level that lies clear of the other bands, so no split-off energy is given.", "Spins at the valence edge: the band's two branches lie within 1 meV of each other. Near M they have no splitting that is linear in k, or one with a coefficient under 0.05 eV Å. The fit gives about 0.022, which is too small to be resolved here.", "Spins at the conduction edge: the band's two branches lie within 1 meV of each other. Near Γ they have no splitting that is linear in k, or one with a coefficient under 0.05 eV Å."]}, "run_times": {"this_property": ["r²SCAN+SOC single point with band energies (12 atoms, 36 k-points, with a search for the band edges over many further k-points): 37 s on 16 vCPUs (AMD EPYC)."]}}